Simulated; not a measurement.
{"formula": "V6NiAs", "space_group": "Pm-3", "property": "optical response and colour of a metal", "method": {"name": "r²SCAN", "program": "dft", "known_error": "In our tests on 21 metals, its reflectance near 633 nm missed the measured one by 4 percentage points in the median, but by 19 to 28 in copper, TiN and AuAl₂, and in an earlier test by 38 in VN."}, "notes": ["The spectrum is that of independent particles, without local fields or spin–orbit coupling. The free electrons' damping isn't calculated, but taken as 0.1 eV. The transitions between bands are smeared by 0.1 eV, and their lifetimes, which would smooth peaks and dips, are left out.", "A reflectance is a flat surface's at normal incidence, and the colour is that of its mirror reflection in daylight. They and ε are means over polarisations. The film is free-standing and has that mean ε, and the sunlight is AM1.5G. The sphere is far smaller than the wavelength, and a value for a range is a mean over photon energy.", "These are the figures of the magnetic order that is given, and can change much with that order. The plasma energy and colour can be far off if the moments are false.", "The lowest plasmon is taken as the first energy at which ε₁ rises through zero with an ε₂ under 2, or under 5 if that zero is sharp. The strongest peak of energy loss can lie far higher. Over 8 eV ε₁ often grazes zero, so the plasmon can be many eV wide, and another zero could have counted. Its energy hasn't been tested against measurement."], "caution": "The crystal's structure or ground state is in some doubt; see the notes after the results.", "values": {"unscreened_plasma_energy_of_free_electrons_eV": 3.1, "lowest_plasmon_eV": 20.19, "interband_onset_eV": null, "reflectance_percent": {"450 nm": 61, "550 nm": 65, "633 nm": 67, "650 nm": 68}, "permittivity_at_633_nm": {"ε1": -9.6, "ε2": 34}, "interband_ε2": {"0.5 eV": 84, "0.75 eV": 65, "1 eV": 58, "1.25 eV": 61, "1.5 eV": 54, "2 eV": 32, "3 eV": 19, "5 eV": 11}, "plasmonic_quality_−ε1/ε2_at_633_nm": 0.29, "colour_CIELAB": {"L*": 84, "a*": 1, "b*": 3, "C*": 4}, "sunlight_absorbed_by_an_opaque_piece_percent": 34, "daylight_through_a_10_nm_film_percent": 14, "absorption_of_a_small_sphere_in_water_um2_per_um3": {"400 to 700 nm": 11, "700 to 1350 nm": 2.6}, "mean_interband_ε2_from_800_to_2500_nm": 62}, "structure": {"cell": {"a": 4.686}, "sites": [["V", "6f", 0.2463, 0, 0.5], ["Ni", "1a", 0, 0, 0], ["As", "1b", 0.5, 0.5, 0.5]], "relaxed_in": "r²SCAN", "starting_structure": "a calculated one from the Open Quantum Materials Database"}, "ground_state": {"method": "r²SCAN", "program": "dft", "energy_above_hull_meV_per_atom": 50, "magnetic_order": "ferromagnetic"}, "notes_on_the_results": {"notes": ["The mean ε₁ first rises through zero at 0.45 eV, but with an ε₂ of 101 that is too damped to count as a plasmon. The lowest zero that is sharp, or has little loss, is the plasmon at 20.19 eV.", "The mean ε₂ of the transitions between bands is already over 1 at 0.3 eV, the lowest energy that is looked at, so no onset is given. A clear window, in which it stays under 1 just above the plasmon, is looked for only where the plasmon lies under 5 eV.", "The absorption of a small sphere of it in water has no strong, clear peak between 0.5 and 5 eV, but rises to 50 μm² per μm³ by 5 eV. The sphere's plasmon needs ε₁ near −3.5 and a small ε₂.", "The remaining notes are on the crystal's structure and ground state.", "DFT often gives a metal weak moments that the real one lacks, so this one's may not be real."]}, "run_times": {"this_property": ["r²SCAN single point with independent-particle optics (8 atoms, 864 k-points, 126 bands, k·p interpolation between the k-points, spin-polarised): 1.8 min on 4 vCPUs (AMD EPYC)."]}}